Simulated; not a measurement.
{"formula": "SrV10O15", "space_group": "Cmce", "property": "refractive index and optical absorption", "method": {"name": "r²SCAN+U by independent particles, moved to HSE06's gap, without excitons, local fields, phonons or spin–orbit coupling", "program": "dft", "known_error": "We have no test on magnets, and in our tests on 54 other crystals with direct gaps over 1.2 eV, it missed the refractive index measured below the gap by 3% on average."}, "notes": ["HSE06 can hold up moments and open a false gap in a compound that is really a metal, as many with one d electron or a mixed valence are.", "The onsets share the error of HSE06's gap. In our tests on seven magnetic oxides of Ti or V, HSE06's gap was 0.9 to 2.2 eV wider than the measured one.", "The remaining notes are on the crystal's structure and ground state.", "In our tests on oxides, the gap in r²SCAN with a U missed measured ones by 0.5 eV on average, and was about as often too wide as too narrow.", "r²SCAN+U can choose the wrong magnetic order, or give one to a crystal that really has none."], "caution": "Some of these results are doubtful; see the notes after them.", "values": {"refractive_index_at_long_wavelengths": 2.54, "electronic_permittivity": 6.43, "refractive_index_at_589_nm": 3.12, "refractive_index_at_589_nm_by_polarisation": {"along a": 2.95, "along b": 2.97, "along c": 3.42}, "birefringence_at_long_wavelengths": 0.29, "birefringence_at_589_nm": 0.484, "abbe_number": null, "onset_of_direct_absorption_at_1_per_μm_eV": 1.84, "onset_above_band_gap_eV": 0.03, "onset_of_direct_absorption_at_10_per_μm_eV": 2.02, "direct_absorption_at_589_nm_per_μm": 21, "efficiency_of_an_ideal_solar_cell_0.5_μm_thick_by_direct_absorption_percent": 25.7}, "structure": {"cell": {"a": 11.558, "b": 10.16, "c": 9.466}, "sites": [["Sr", "4a", 0, 0, 0], ["V", "8f", 0, 0.1785, 0.3692], ["V", "16g", 0.1246, 0.0853, 0.6431], ["V", "16g", 0.2444, 0.1661, 0.118], ["O", "4b", 0.5, 0, 0], ["O", "8d", 0.2587, 0, 0], ["O", "8e", 0.25, 0.3226, 0.25], ["O", "8f", 0, 0.1523, 0.7608], ["O", "16g", 0.122, 0.2612, 0.0047], ["O", "16g", 0.1252, 0.0875, 0.2561]], "relaxed_in": "r²SCAN+U (U = 1 eV on V)", "starting_structure": "a measured one from the Crystallography Open Database"}, "ground_state": {"method": "r²SCAN+U", "program": "dft", "energy_above_hull_meV_per_atom": 0, "magnetic_order": "antiferromagnetic", "kind_of_order_is_decided_in_this_method": false}, "notes_on_the_results": {"notes": ["Every transition is moved up by 0.97 eV, which makes the least direct gap 1.84 eV, as in HSE06. The band gap in HSE06 is 1.81 eV, and without phonons nothing is absorbed between the two.", "The transition across r²SCAN+U's least direct gap, at Γ, is forbidden or nearly so: its Kane energy 2|p|²/m is under 0.01 eV. No transition at that point up to 3.0 eV higher has a mean Kane energy of 1 eV.", "The polarisations' onsets lie close together: their spread, from where one reaches 1 per μm to where all do, is 0.05 eV.", "Up to 9 eV, the mean ε₂, smoothed, has peaks of 7.1 at 2.3 eV and 2.9 at 5.5 eV.", "Light of 589 nm lies above the direct gap, so the index there is the real part of a complex one, which we haven't tested and which can change fast with the wavelength. The mean index doesn't rise from 656 nm to 486, where it is 3.36 and 2.23, so it has no Abbe number.", "Sunlight (AM1.5G) offers 19.3 mA/cm² above the band gap of 1.81 eV, of which a film 500 nm thick on a mirror, with no reflection at its front, absorbs 18.4. With only the radiative loss of a perfect absorber with that gap, a film's efficiency would be 25.7%. That is as uncertain as the absorption near the edge.", "The shift exceeds the gap that it corrects, so the strength of the absorption near the edge is uncertain. Where that absorption is strong, the index is uncertain too, even at long wavelengths. In a magnet one shift for all transitions is crude, and those within an ion's own shell, which colour many such crystals, are missing. Its magnetic order, with its orbitals, has less symmetry than the given structure, and so adds to any difference between polarisations. Domains, or warmth, would average that part out.", "The order of its spins splits polarisations that the given structure makes alike, so the spread of the onsets is unsure, and the birefringence may owe something to that order.", "The remaining notes are on the crystal's structure and ground state.", "The magnetic order is undecided, since the lowest states are too close to rank with confidence.", "In its magnetic order, a distortion strains the crystal by up to 0.3% and shifts atoms by up to 0.01 Å, which is averaged out in the structure that is given."]}, "run_times": {"this_property": ["HSE06 single point with band energies (52 atoms, 16 k-points, bands at 2 k-points, spin-polarised): 21 min on 32 vCPUs (AMD EPYC).", "r²SCAN+U single point with independent-particle optics, 2 runs (52 atoms, 72 k-points, spin-polarised): 10 min (1 k-point for the optics, 173 empty bands) and 2.0 h (241 empty bands) on 16 vCPUs (AMD EPYC).", "Together these used 46 vCPU-hours."]}}